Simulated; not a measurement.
{"step": "CH2NHC* → CHNHC* + H*", "face": "Ru(10-11)", "about": "Part of a network of reactions for the thermal atomic layer deposition of Ru on itself. The slab was cut from the crystal at rev-vdW-DF2's lattice (a = 2.711, c = 4.276 Å), and is 6.5 Å thick, with its lowest 50% of atoms held. In rev-vdW-DF2 its surface energy is 10% above that of the lowest face that was tried, (0001). In rev-vdW-DF2's tests of this slab with Cl, CO and an adatom, a finer k-mesh than the energies' moved an energy of adsorption by up to 0.02 eV (1.0%), a wider cell (where the site was the same) by 0.008 eV (0.4%), and more held layers by 0.09 eV (4.8%), where the percentages are of those energies' mean size.", "method": "Plane-wave PAW DFT in our DFT code. rev-vdW-DF2 made the structures and vibrations, from starts that learned potentials proposed, and r²SCAN+rVV10, optB88-vdW and RPBE are single points on those structures. optB88-vdW is close kin to rev-vdW-DF2, so their agreement shows little, and RPBE has no dispersion, so it binds large fragments too weakly. A star marks what is adsorbed. Each fragment is alone in its cell on a clean face, where a film that grows is crowded and rough. Energies are electronic, with no zero-point energy unless they say so. The slab is Ru56, with its lowest 28 atoms held, in a cell of 0.93 nm² by 22.5 Å, with a dipole correction. Its k-mesh is 2×2 shifted for structures and 3×3 for energies, which are extrapolated from a Gaussian smearing of 0.2 eV. Each energy had a search for lower electronic states. rev-vdW-DF2's also tested for a magnet, and the other methods have spin only where it found one. Wavenumbers are with the slab held still, so by the reduced mass the stretch of a bond to one of its atoms is too low, by up to about half where that atom is much the lighter. Reactants and products are each at their lowest found, and apart, from runs that aren't among those timed here. Atoms count as bonded within 1.22 times the sum of their covalent radii plus 0.1 Å, and hollows of different stacking aren't told apart.", "search": "The learned potential PET-MAD began 18 scans and 40 guesses with the bonds half made, and refined the lowest, which it also tried at 24 other places. Another learned potential climbed from 32 copies of the lowest tops. DFT tried 2 of the lowest paths, and a lower one may exist. Moves between sites and conformers are taken to be faster than the step. One calculator jumped between all these structures, which is the likely cause of any warning on its trajectory's energy.", "known_errors": ["Against 15 barriers of small molecules on Ru, Rh, Ir and NiAl, derived from measurements (three are those of functionals that match molecular beams, one of them RPBE), the mean absolute error was 0.41 eV (46% of the mean size) in rev-vdW-DF2, 0.50 (55%) in r²SCAN+rVV10, 0.35 (39%) in optB88-vdW and 0.16 (18%) in RPBE. On average rev-vdW-DF2 put the 7 from the gas 0.56 eV (77%) too low, the 5 splittings on the surface 0.29 eV (31%) too low and the 3 recombinations 0.28 eV (22%) too high. In rev-vdW-DF2, 29 differences between them of over 0.2 eV (0.87 on average) were 58% off, and 86% had the right sign. So rev-vdW-DF2 missed our pass mark (0.2 eV and 25%, with differences under 50% off and 85% right in sign). RPBE met it. Trends between faces are barely tested. No measured case had a halogen, a precursor or a large ligand, or was on Mo or a silicide.", "A random 162 steps were searched again on PET-MAD alone, about three times as hard and from another seed. In rev-vdW-DF2 its top was over 0.1 eV lower (about 14% of a typical barrier) in 24, and that much higher in 11. Only 10 of the lower ones were converged saddles that lead to the products, and those were at most 0.5 eV lower.", "As a test of the program alone, VASP made r²SCAN+rVV10 single points on the same structures for 1099 steps of smaller fragments without spin. Its barriers differed from our DFT code's by a mean 0.004 eV (0.6% of their mean size), and by at most 0.03."], "outcome": "The top is a saddle that was converged on DFT's forces, with a negative curvature along its mode. DFT relaxations from its two sides gave the structures before and after it. Those could stop at 0.05 eV/Å, so either may be a shelf and no true minimum.", "top_above_the_reactants_eV": {"rev-vdW-DF2": 0.38, "r²SCAN+rVV10": 0.35, "optB88-vdW": 0.5, "RPBE": 0.49, "range": "0.15 eV, 35% of their mean size (0.15 eV without RPBE)"}, "reaction_energy_eV": {"rev-vdW-DF2": -0.29, "r²SCAN+rVV10": -0.37, "optB88-vdW": -0.16, "RPBE": -0.17, "range": "0.21 eV, 85% of their mean size (0.21 eV without RPBE)", "signs": "agree"}, "rates": {"about": "By transition-state theory, at kT/h over the highest in free energy of the top and the two sides, with no tunnelling, diffusion or count of equivalent paths. Where two fragments meet, a constant is per site, and is to be multiplied by both coverages. The adsorbate's atoms vibrate harmonically on a rigid slab, with imaginary modes and those under 50 cm⁻¹ raised to that, which understates the entropy of what is loosely bound.", "°C": [200, 300, 400], "forward": {"rev-vdW-DF2_zero_point_change_to_the_top_eV": -0.16, "rev-vdW-DF2_prefactor_over_the_top_at_300_°C_per_s": "6.6e+12", "log10_rate_constant_per_s": {"rev-vdW-DF2": [10.3, 10.8, 11.2], "r²SCAN+rVV10": [10.7, 11.1, 11.4], "optB88-vdW": [9.1, 9.8, 10.3], "RPBE": [9.2, 9.9, 10.4], "range": [1.6, 1.3, 1.1], "range_without_RPBE": [1.6, 1.3, 1.1]}}, "backward": {"rev-vdW-DF2_zero_point_change_to_the_top_eV": 0.0, "rev-vdW-DF2_prefactor_over_the_top_at_300_°C_per_s": "9.6e+12", "log10_rate_constant_per_s": {"rev-vdW-DF2": [5.8, 7.1, 8.0], "r²SCAN+rVV10": [5.3, 6.7, 7.6], "optB88-vdW": [5.9, 7.2, 8.1], "RPBE": [5.9, 7.2, 8.1], "range": [0.6, 0.5, 0.5], "range_without_RPBE": [0.6, 0.5, 0.5]}}}, "in_rev-vdW-DF2": {"apart": {"CH2NHC*": "C to 4 Ru; N to 1 Ru; C to 1 Ru", "CHNHC*": "C to 4 Ru; N to 1 Ru; C to 2 Ru", "H*": "H to 3 Ru"}, "along_the_path": {"before": {"eV_against_the_top_on_the_structures_mesh": -0.35, "parting_C4–H6_Å": 1.14, "bonded": "C to 4 Ru; N to 1 Ru; C to 2 Ru"}, "top": {"eV_against_the_top_on_the_structures_mesh": 0.0, "parting_C4–H6_Å": 1.59, "bonded": "C to 4 Ru; N to 1 Ru; C to 2 Ru; H to 1 Ru"}, "after": {"eV_against_the_top_on_the_structures_mesh": -0.6, "parting_C4–H6_Å": 2.78, "bonded": "C to 4 Ru; N to 1 Ru; C to 2 Ru; H to 2 Ru"}}, "at_the_top": {"bonds_to_the_slab_Å": {"C1–Ru(s)": [2.1, 2.11, 2.13, 2.17], "N2–Ru(s)": [2.22], "C4–Ru(s)": [2.11, 2.14], "H6–Ru(s)": [1.68]}, "own_bonds_Å": {"C1–N2": 1.42, "N2–H3": 1.03, "N2–C4": 1.47, "C4–H5": 1.1}, "bader_charge_e": -0.81, "bader_charges_e": {"C1": -0.21, "N2": -1.01, "H3": 0.4, "C4": 0.02, "H5": 0.06, "H6": -0.07}, "work_function_eV": {"clean": 5.2, "with_it": 4.47}, "d_band_centre_of_the_bonded_atoms_when_clean_eV": -1.38, "largest_move_of_a_slab_atom_Å": 0.12, "wavenumbers_cm-1": "872i 233 275 328 382 455 508 571 590 674 883 903 1011 1160 1303 1766 2989 3305", "structure_Å": "C1 0.00 0.00 0.79; N2 1.01 -0.35 1.73; H3 0.83 -0.88 2.59; C4 2.09 0.62 1.57; H5 2.25 1.25 2.45; H6 3.40 -0.26 1.76; Ru(s) 1.28 1.41 -0.24; Ru(s) 1.26 -1.35 -0.24; Ru(s) -1.41 1.41 0.05; Ru(s) -1.43 -1.34 0.03; Ru(s) 3.51 0.05 0.11"}}, "run_times": ["a search for a fragment's poses with the learned potential PET-MAD (62 atoms): 316 s on 16 vCPUs (AMD EPYC).", "a search for a step's saddles with the learned potential PET-MAD (62 atoms): 804 s on 16 vCPUs (Intel Xeon).", "rev-vdW-DF2 search for a saddle and its ends in our DFT code, with the learned potential PET-MAD choosing the steps (62 atoms): 331 s on 16 vCPUs (AMD EPYC).", "rev-vdW-DF2 relaxation of a slab in our DFT code (56 atoms): 27 s on 16 vCPUs (AMD EPYC).", "rev-vdW-DF2 single point on a slab in our DFT code, with a search for lower electronic states, 3 runs (56 to 62 atoms): 19 to 238 s each on 16 vCPUs (AMD EPYC).", "r²SCAN+rVV10 single point on a slab in our DFT code, with a search for lower electronic states, 2 runs (56 to 62 atoms): 134 to 246 s each on 16 vCPUs (AMD EPYC, Intel Xeon).", "optB88-vdW single point on a slab in our DFT code, with a search for lower electronic states, 2 runs (56 to 62 atoms): 41 to 45 s each on 16 vCPUs (AMD EPYC).", "RPBE single point on a slab in our DFT code, with a search for lower electronic states, 2 runs (56 to 62 atoms): 43 to 65 s each on 16 vCPUs (Intel Xeon).", "searches for saddles and their ends with a learned potential, and not DFT (62 atoms): 20 s on one shared H100.", "rev-vdW-DF2 force constants of an adsorbate by finite differences in our DFT code (62 atoms): 1,061 s on 16 vCPUs (Intel Xeon)."]}